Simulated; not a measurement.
{"formula": "LiGdW2O8", "space_group": "P2/c", "property": "refractive index and optical absorption", "method": {"name": "r²SCAN by independent particles, moved to HSE06's gap, without excitons, local fields, phonons or spin–orbit coupling", "program": "dft", "known_error": "We have no test on magnets, and in our tests on 54 other crystals with direct gaps over 1.2 eV, it missed the refractive index measured below the gap by 3% on average."}, "notes": ["In a magnet one shift for all transitions is crude, and those within an ion's own shell, which colour many such crystals, are missing. If p, d or f levels of W form a band edge, spin–orbit coupling mixes them, which can brighten a weak or forbidden transition, though not one that parity forbids, and can shrink the spread between polarisations. r²SCAN misplaces the f levels of Gd, so the transitions from or to them are unreliable.", "The onsets share the error of HSE06's gap. In our tests on 35 oxides of early transition metals to which it gave over 4 eV, HSE06's gap was always wider than the measured one, mostly an edge of absorption, by 1.0 eV on average.", "Coordinates of k are in the reciprocal axes of the conventional cell.", "The remaining notes are on the crystal's structure and ground state.", "In a wide-gap oxide of Ti, V, Nb, Ta, Mo or W, the gap in r²SCAN is typically 0 to 15% below the measured edge of absorption, by our tests.", "r²SCAN can choose the wrong magnetic order, or give one to a crystal that really has none."], "caution": "The crystal's structure or ground state is in some doubt; see the notes after the results.", "structure": {"cell": {"a": 4.987, "b": 5.902, "c": 10.934, "beta": 112.89}, "sites": [["Li", "2e", 0, 0.2411, 0.25], ["Gd", "2f", 0.5, 0.6956, 0.25], ["W", "4g", 0.2662, 0.1794, 0.0199], ["O", "4g", 0.1413, 0.1085, 0.5936], ["O", "4g", 0.2233, 0.3654, 0.1386], ["O", "4g", 0.2909, 0.3699, 0.8981], ["O", "4g", 0.3578, 0.0803, 0.3858]], "relaxed_in": "r²SCAN", "starting_structure": "a calculated one from the Alexandria database"}, "values": {"refractive_index_at_long_wavelengths": 2.08, "electronic_permittivity": 4.34, "refractive_index_at_589_nm": 2.13, "refractive_index_at_589_nm_by_polarisation": {"along b": 2.09, "nearly perpendicular to the bc plane": 2.11, "at 9° from c": 2.2}, "birefringence_at_long_wavelengths": 0.102, "birefringence_at_589_nm": 0.111, "abbe_number": 31, "onset_of_direct_absorption_at_1_per_μm_eV": 5.26, "onset_above_band_gap_eV": 0.14, "onset_of_direct_absorption_at_10_per_μm_eV": 5.37, "direct_absorption_at_589_nm_per_μm": 0, "efficiency_of_an_ideal_solar_cell_0.5_μm_thick_by_direct_absorption_percent": 0.0}, "ground_state": {"method": "r²SCAN", "program": "dft", "energy_above_hull_meV_per_atom": 0, "magnetic_order": "antiferromagnetic", "kind_of_order_is_decided_in_this_method": false}, "notes_on_the_results": {"notes": ["Every transition is moved up by 1.07 eV, which makes the least direct gap 5.20 eV, as in HSE06. The band gap in HSE06 is 5.13 eV, and without phonons nothing is absorbed between the two.", "The transition across r²SCAN's least direct gap, at the zone-boundary point k = (0, 0.5, 0), is forbidden or nearly so: its Kane energy 2|p|²/m is under 0.01 eV. The first transition at that point whose mean Kane energy is 1 eV or more lies 0.61 eV higher.", "Some polarisation reaches 1 per μm at 5.24 eV, and at 5.34 eV all of them do, a spread of 0.10 eV. The first polarisation lies along b and the last at 27° from c, 90° apart.", "Up to 12 eV, the mean ε₂, smoothed by 0.1 eV, has peaks of 7.2 at 6.6 eV and 4.7 at 10.5 eV.", "The remaining notes are on the crystal's structure and ground state.", "The magnetic order is undecided, since the lowest states are too close to rank with confidence.", "The gap depends on the order: in r²SCAN and on the same k-points, another state, with a net moment of 7.0 μB per formula unit, has a gap that is 0.05 eV narrower."]}, "run_times": {"this_property": ["HSE06 single point with band energies (24 atoms, 16 k-points, bands at 5 k-points, spin-polarised): 65 s on 16 vCPUs (Intel Xeon).", "r²SCAN single point with independent-particle optics (24 atoms, 140 k-points, 208 bands, k·p interpolation between the k-points, spin-polarised): 5.5 min on 16 vCPUs (Intel Xeon).", "r²SCAN single point with independent-particle optics (24 atoms, 140 k-points, 1 k-point for the optics, 84 empty bands, spin-polarised): 2.9 min on 16 vCPUs (Intel Xeon).", "Together these used 2.5 vCPU-hours."]}}